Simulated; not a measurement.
{"formula": "Hg2TiV2S6", "space_group": "C2/m", "property": "relaxed structure and formation energy", "method": {"name": "r²SCAN+rVV10", "program": "dft"}, "notes": ["A learned potential took the relaxation's first steps, and DFT finished it. No distortion of lower symmetry was looked for, except any that an order of spins or orbitals brings, so the crystal may be unstable against one.", "The values with spin–orbit coupling rest on a further run, with no atom moved and the spins started along c. All the others leave it out.", "The hull is built from a list of measured and predicted phases of these elements, in the same method. Most of those were relaxed by a learned potential and then loosely by DFT, which in a few left the potential's cell as it was.", "In our tests the cohesive energies of 22 transition metals missed by 0.4 eV per atom on average, and a compound carries its elements' errors in proportion.", "The states at the Fermi level are averaged over about 0.1 eV.", "A label such as S1 counts that element's sites, in the structure's order.", "Our list of phases has no other structure of this formula, so none was compared.", "Without a U, r²SCAN+rVV10 can turn an insulating sulfide or selenide with moments into a metal, as r²SCAN did GaV₄S₈ in our tests, though most such metals had no gap in HSE06 either.", "r²SCAN+rVV10 can give a metal moments that are too large, or that the real one lacks, and can choose the wrong order."], "caution": "Some of these results are doubtful; see the notes after them.", "structure": {"cell": {"a": 5.711, "b": 9.975, "c": 9.109, "beta": 110.93}, "sites": [["Hg", "4g", 0, 0.2474, 0], ["Ti", "2c", 0, 0, 0.5], ["V", "4h", 0, 0.3404, 0.5], ["S", "4i", 0.238, 0, 0.3264], ["S", "8j", 0.2607, 0.1686, 0.6638]], "relaxed_in": "r²SCAN+rVV10", "before_relaxation": {"source": "a calculated one from the Alexandria database", "space_group": "C2/m", "cell": {"a": 5.64, "b": 9.769, "c": 9.36, "beta": 103.07}, "sites": [["Hg", "4g", 0, 0.1673, 0], ["Ti", "2c", 0, 0, 0.5], ["V", "4h", 0, 0.3329, 0.5], ["S", "4i", 0.2786, 0, 0.3398], ["S", "8j", 0.2295, 0.1695, 0.6604]]}}, "values": {"formation_energy_eV_per_atom": -0.948, "energy_above_hull_meV_per_atom": 89, "cohesive_energy_eV_per_atom": 4.11, "band_gap_eV": 0.0, "states_at_fermi_level_per_eV_per_atom": 0.31, "unenhanced_sommerfeld_coefficient_mJ_per_K2_per_mol_of_atoms": 0.74, "density_g_per_cm3": 5.09, "volume_Å3_per_atom": 22.03, "magnetic_order": "ferromagnetic", "kind_of_order_is_decided_in_this_method": false, "net_moment_μB_per_formula_unit": 2.54, "formation_energy_with_spin_orbit_eV_per_atom": -0.941, "band_gap_with_spin_orbit_eV": 0.0, "states_at_fermi_level_with_spin_orbit_per_eV_per_atom": 0.32, "dimensions_of_bonding": 3, "is_polar": false, "nearest_neighbours_Å": {"V–S": 2.36, "Ti–S": 2.38, "Hg–Hg": 2.86}, "neighbours": {"Hg": "2 Hg at 2.86 Å and 2 S at 2.99 Å [2 more S at 3.73 Å]", "Ti": "6 S (4 at 2.38 and 2 at 2.43 Å) [TiS₆ octahedron]", "V": "6 S (4 at 2.36 and 2 at 2.41 Å) and 1 V at 3.18 Å [VS₆ octahedron, angles 87 to 95°]", "S1": "2 V at 2.36 Å and 1 Ti at 2.43 Å", "S2": "2 V at 2.36 and 2.41 Å, 1 Ti at 2.38 Å and 1 Hg at 2.99 Å"}, "shortest_distances_of_other_pairs_Å": {"Ti–V": 3.27}, "lowest_mixture_of_other_formulas": [{"formula": "V3S4", "space_group": "C2/m", "share_of_atoms": 0.424, "formation_energy_eV_per_atom": -1.323, "structure_is_from": "the Materials Project"}, {"formula": "HgS", "space_group": "P3_221", "share_of_atoms": 0.242, "formation_energy_eV_per_atom": -0.242, "structure_is_from": "the Materials Project"}, {"formula": "Hg5Ti4S8", "space_group": "P-1", "share_of_atoms": 0.206, "formation_energy_eV_per_atom": -1.091, "structure_is_from": "our own calculations"}, {"formula": "TiS2", "space_group": "P-3m1", "share_of_atoms": 0.127, "formation_energy_eV_per_atom": -1.515, "structure_is_from": "the Materials Project"}], "energy_above_that_mixture_meV_per_atom": 89}, "notes_on_the_results": {"notes": ["The crystal's relaxation moved far from the starting structure.", "Through its 6 S, Ti shares edges with 6 V. Through its 6 S, V shares edges with 3 Ti and 3 V. That count leaves out Hg.", "The crystal's strongest bonds, judged by their lengths, formed layers before its relaxation, and now form a three-dimensional network. A bond that joins them, Hg–S, has shortened from 3.57 to 2.99 Å.", "The formation energy is relative to solid Hg, ω-Ti (lower in r²SCAN+rVV10 than its usual form), bcc V and orthorhombic S₈.", "The magnetic order is undecided, since the lowest states are too close to rank with confidence."], "on_the_method": {"known_error": "On compounds with a large volume per atom in our tests, it missed measured formation enthalpies by 0.06 eV per atom and volumes by 1.7% on average. Its competing phases and elements may have used any of our builds. Put on one zero, their energies agreed within 0.13 meV per atom in nine of ten, but about one magnetic run in fifty ended in another state."}}, "run_times": {"relaxation_and_ground_state": ["The learned potential PET-OMat, first guess at the structure, which DFT may not use (11 atoms): 6 s on 4 vCPUs (AMD EPYC).", "r²SCAN+rVV10 single point (11 atoms, 45 k-points, spin-polarised): 21 s on 4 vCPUs (Intel Xeon).", "r²SCAN+rVV10 single point, 18 runs (light settings): from 5 s (11 atoms, 192 k-points) to 36 s (22 atoms, 96 k-points, spin-polarised) on 16 vCPUs, summing to 5.4 min.", "r²SCAN+rVV10 relaxation, 6 runs (spin-polarised): from 10 s (11 atoms, 360 k-points, 2 steps) to 66 s (11 atoms, 180 k-points, 14 steps) on 16 vCPUs, summing to 3.9 min.", "r²SCAN+rVV10 single point with band energies (11 atoms, 360 k-points, bands at 295 k-points, spin-polarised): 54 s on 16 vCPUs (Intel Xeon).", "r²SCAN+rVV10 single point with density of states (11 atoms, 81 k-points, 648-point k-mesh for the density of states, spin-polarised): 11 s on 16 vCPUs (AMD EPYC).", "r²SCAN+rVV10+SOC single point with density of states (11 atoms, 81 k-points, 648-point k-mesh for the density of states): 28 s on 16 vCPUs (AMD EPYC).", "Together these used 2.9 vCPU-hours."]}}